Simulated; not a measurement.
{"formula": "Y3IrPdAl2Sn2", "space_group": "Amm2", "property": "orbital make-up of the electronic states", "method": {"name": "r²SCAN, with Löwdin's projections of the states", "program": "our DFT code", "known_error": "In our tests on 61 crystals, our DFT code and VASP agreed within 0.05 eV on a centre and 1 point on a share nine times in ten, but another choice of orbitals often changes a share by 10 to 60% of itself, and typically moves a centre by 0.1 eV, or by 0.3 for an early metal's d and 0.7 for a metal's p."}, "notes": ["Our DFT code projects the states on free atoms' orbitals, made orthogonal by Löwdin's method, and our own script averages over energy, so counts and shares are approximate.", "A shell's centre is the mean energy of the middle 80% of its filled states, over all its element's atoms, and its marks are the means around their 10% and 90% points. Its count includes its share of the bonds, so a formally empty shell has one too.", "Energies are from the Fermi level, and states are counted down to −12 eV, or −17 for Y 4d, Al 3p, Sn 5s and Sn 5p. A shell may have gaps between its marks, so its centre is a mean and needn't be a level. Weight in a distant band can pull a mark far out, and the centre too.", "Densities of states are of both spins, and are converged to about 5%, except beside narrow peaks and in dips. Those at the Fermi level are averaged over about 0.1 eV, so beside a steep edge they take in its tail.", "The rest of the states lies in shells that aren't named, such as most elements' outer s, or in no orbital, as between the atoms. Most metals' empty p shells aren't projected on, so their neighbours' counts and shares take in part of that weight.", "The d shell of Y is wide enough to take in part of the neighbours' states, so its weight in the filled states and at the Fermi level can be too high.", "These states are calculated without spin–orbit coupling, which would split Ir 5d and Sn 5p."], "structure": {"cell": {"a": 4.401, "b": 12.244, "c": 7.261}, "sites": [["Y", "2a", 0, 0, 0], ["Y", "4d", 0, 0.1895, 0.3948], ["Ir", "2a", 0, 0, 0.6328], ["Pd", "2b", 0.5, 0, 0.3551], ["Al", "4e", 0.5, 0.1079, 0.6889], ["Sn", "4e", 0.5, 0.1679, 0.0929]], "relaxed_in": "r²SCAN", "starting_structure": "a calculated one from the Open Quantum Materials Database"}, "values": {"filled_shells": {"Y 4d": {"electrons_per_atom": 2.1, "centre_eV": -2.25, "lower_mark_eV": -6.1, "upper_mark_eV": -0.4}, "Ir 5d": {"electrons_per_atom": 8.1, "centre_eV": -2.63, "lower_mark_eV": -4.1, "upper_mark_eV": -1.3}, "Pd 4d": {"electrons_per_atom": 9.3, "centre_eV": -2.97, "lower_mark_eV": -4.1, "upper_mark_eV": -1.5}, "Al 3p": {"electrons_per_atom": 2.2, "centre_eV": -3.23, "lower_mark_eV": -7.3, "upper_mark_eV": -0.6}, "Sn 5s": {"electrons_per_atom": 1.3, "centre_eV": -7.71, "lower_mark_eV": -8.9, "upper_mark_eV": -3.9}, "Sn 5p": {"electrons_per_atom": 3.1, "centre_eV": -2.36, "lower_mark_eV": -4.8, "upper_mark_eV": -0.7}}, "states_at_the_fermi_level_per_eV_per_atom": 0.41, "mean_states_per_eV_per_atom_in_ranges_from_the_fermi_level": {"−1.5 to 0 eV": 0.58, "−0.3 to 0 eV": 0.47, "0 to 0.3 eV": 0.34, "0 to 1.5 eV": 0.33}, "shares_at_the_fermi_level_percent": {"Y 4d": 43, "Al 3p": 14, "Sn 5p": 12, "Ir 5d": 7, "Pd 4d": 5, "Sn 5s": 1, "the rest": 18}, "states_at_the_fermi_level_per_eV_per_atom_of_its_element": {"Y 4d": 0.53, "Ir 5d": 0.26, "Pd 4d": 0.19, "Al 3p": 0.26, "Sn 5s": 0.017, "Sn 5p": 0.23}}, "ground_state": {"method": "r²SCAN", "program": "our DFT code", "energy_above_hull_meV_per_atom": 71, "magnetic_order": "none"}, "repeats": [{"of": "the analysis of the shells", "report": ["Our own script projected VASP's r²SCAN states of our DFT code's structure on free atoms' orbitals, made orthogonal by Löwdin's method, so counts and shares are approximate.", "Filled states per atom, of the shells that this analysis covers, with their centre, and in brackets their mean energies around the 10% and the 90% mark: Y 4d, 2.1 electrons at −2.27 eV (−6.16 to −0.36); Ir 5d, 8.1 electrons at −2.63 eV (−4.15 to −1.30); Pd 4d, 9.3 electrons at −2.96 eV (−4.13 to −1.52); Al 3p, 2.1 electrons at −3.22 eV (−7.29 to −0.64); Sn 5s, 1.2 electrons at −7.66 eV (−8.87 to −3.68); Sn 5p, 2.9 electrons at −2.32 eV (−4.77 to −0.69).", "Energies are from the Fermi level, and states are counted down to −12 eV, or −17 for Y 4d, Al 3p, Sn 5s and Sn 5p. A shell may have gaps between its marks, and a little weight in a distant band can pull either one far out. The d shell of Y is wide enough to take in part of its neighbours' states, so its count can be too high."]}, {"of": "the analysis of the Fermi level", "report": ["Our own script projected VASP's r²SCAN states of our DFT code's structure on free atoms' orbitals, made orthogonal by Löwdin's method, so counts and shares are approximate.", "States at the Fermi level, per eV and per atom of each element: Y 4d 0.522, Ir 5d 0.261, Pd 4d 0.191, Al 3p 0.251, Sn 5s 0.018 and Sn 5p 0.223. So the states there are 43% Y 4d, 7% Ir 5d, 5% Pd 4d, 14% Al 3p, 1% Sn 5s, 12% Sn 5p and 18% in other orbitals. The d shell of Y is wide enough to take in part of its neighbours' states, so its share can be too high.", "All the states, of both spins, per eV and atom: 0.407 at the Fermi level. Below it they average 0.465 over 0.3 eV and 0.585 over 1.5 eV, and above it 0.342 and 0.329.", "Within 1.5 eV of the Fermi level, and averaged over about 0.1 eV, that density is highest (0.73) at −1.15 eV. It is lowest (0.24) at +0.95 eV."]}], "notes_on_the_results": {"notes": ["Within 1.5 eV of the Fermi level the density of states, per eV and atom and averaged over about 0.1 eV, is highest (0.72) at −1.15 eV. Within 1.5 eV of the Fermi level it is lowest (0.25) at +0.95 eV."]}, "run_times": {"this_property": ["Our DFT code, r²SCAN single point with density of states (9 atoms, 288 k-points, 1,815-point k-mesh for the density of states): 34 s on 16 vCPUs (AMD EPYC)."]}}